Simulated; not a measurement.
{"material": "amorphous Dy₀.₉Si₀.₁O₁.₃₃N₀.₁₅ on 4H-SiC", "family": "amorphous insulators on GaN and silicon carbide", "design": {"channel": "4H-SiC", "host": "Dy", "guest": "Si", "share": 0.1, "nitrogen": 0.1}, "what": "one periodic stack of amorphous Dy₀.₉Si₀.₁O₁.₃₃N₀.₁₅ and 4H-SiC(0001), with two interfaces", "formula": "Dy35C120H24N7O62Si124", "method": "Quenched from the melt with the learned potential PET-MAD, and partly relaxed in r²SCAN (our DFT code) with the channel's inner planes held. The barriers use this stack's line-up, HSE06 edges for the channel, and dielectric-dependent PBE0 edges for the vibrating glass. The channel is two mirrored halves, whose backs are capped with hydrogen and face each other across a gap.", "check_against_measurements": {"summary": "Barriers for holes were compared with 18 photoemission values from three groups, mostly of simple oxides on GaN. A change of insulator within one group's values was 0.63 eV off, against 1.03 eV for predicting no change, but among the metal oxides alone it was hardly better than predicting no change. Barriers for electrons failed the same check (1.6 eV off, no better than no change), and oxynitrides, the interface's own dipole and the other properties are unchecked.", "properties": {"barrier for holes": {"bar": "missed, with an error in a change of 0.63 eV, where 0.5 was allowed and predicting no change gives 1.03", "least_change_taken_as_resolved": "0.65 eV"}}, "failed": {"barrier for electrons": "an error in a change of 1.63 eV, against a bar of 0.50 and 1.60 for predicting no change"}}, "known_limit": "Against 12 measured cases on GaN and SiC, ten of this method's conduction edges were within about 0.8 eV, as often high as low. MgO's was about 3 eV too low, and that of an oxide of Al and Ti 1.5 eV too high. So a change in the barrier for electrons between insulators was no better than predicting none. Where our DFT code holds a lanthanide's 4f shell in the core, it uses pslibrary's PAW files with an added f projector. That projector was set by agreement with VASP, so a repeat in VASP isn't wholly independent.", "caveats": ["The learned potential treated Dy as Y. DFT has Dy with its 4f shell in the core, so the edges leave out any 4f levels.", "By our own rule, a cell is partly crystallised if its cations' strongest Bragg peak is over half a perfect crystal's. Glassy ones have 0.15 to 0.4 of it, and some lie between.", "The hybrid's gaps of these glasses can miss those of real films by about 2 eV either way. Silica's is 9.9 eV against a measured 8.9 (Afanas'ev and Stesmans, 2000), and MgO's barriers on GaN are 2.3 eV for holes and 0.1 for electrons, against a measured 1.2 and 2.8 (Supardan and colleagues, 2019)."], "quench_ps": 13.8, "partly_crystallised": false, "strongest_bragg_peak_of_the_cations": 0.452, "barriers_ev": {"electrons": -0.055, "holes": 1.655}, "r2scan_gap_at_one_k_point_ev": 1.79, "largest_force_left_ev_angstrom": 0.186, "structure_from_learned_potential": {"lattice_angstrom": [[9.228, 5.328, 0.0], [-9.228, 5.328, 0.0], [0.0, 0.0, 46.999]], "sites_fractional": [["Si", 0.9993, 0.4984, 0.583], ["Si", 0.1674, 0.8349, 0.5754], ["Si", 0.9998, 0.0026, 0.5845], ["Si", 0.1688, 0.3349, 0.5828], ["Si", 0.3364, 0.6681, 0.5835], ["Si", 0.3316, 0.1656, 0.584], ["Si", 0.5003, 0.4995, 0.5849], ["Si", 0.6721, 0.8311, 0.583], ["Si", 0.5012, 0.9994, 0.5844], ["Si", 0.6602, 0.3289, 0.5842], ["Si", 0.836, 0.6646, 0.5829], ["Si", 0.8336, 0.1673, 0.5859], ["C", 0.1675, 0.6662, 0.5699], ["C", 0.3363, 0.9998, 0.5694], ["C", 0.1664, 0.1671, 0.5695], ["C", 0.3356, 0.5026, 0.57], ["C", 0.503, 0.8339, 0.5707], ["C", 0.4983, 0.3331, 0.5701], ["C", 0.669, 0.6642, 0.5699], ["C", 0.8333, 0.0015, 0.5702], ["C", 0.6656, 0.1653, 0.5709], ["C", 0.8315, 0.4961, 0.5702], ["C", 0.9999, 0.834, 0.5694], ["C", 0.9998, 0.333, 0.5702], ["Si", 0.1668, 0.6659, 0.5288], ["Si", 0.3347, 0.0008, 0.5288], ["Si", 0.1665, 0.1673, 0.5298], ["Si", 0.3343, 0.5003, 0.5298], ["Si", 0.5011, 0.8337, 0.53], ["Si", 0.4997, 0.3339, 0.5301], ["Si", 0.6666, 0.6657, 0.5298], ["Si", 0.8334, 0.0011, 0.5301], ["Si", 0.6667, 0.1663, 0.5303], ["Si", 0.832, 0.4984, 0.5298], ["Si", 0.9993, 0.8337, 0.5288], ["Si", 0.9991, 0.3323, 0.53], ["C", 0.1667, 0.5, 0.5162], ["C", 0.3333, 0.8333, 0.5162], ["C", 0.1667, 1.0, 0.5162], ["C", 0.3333, 0.3333, 0.5162], ["C", 0.5, 0.6667, 0.5162], ["C", 0.5, 0.1667, 0.5162], ["C", 0.6667, 0.5, 0.5162], ["C", 0.8333, 0.8333, 0.5162], ["C", 0.6667, 1.0, 0.5162], ["C", 0.8333, 0.3333, 0.5162], ["C", 0.0, 0.6667, 0.5162], ["C", 0.0, 0.1667, 0.5162], ["Si", 0.1667, 0.5, 0.4759], ["Si", 0.3333, 0.8333, 0.4759], ["Si", 0.1667, 1.0, 0.4759], ["Si", 0.3333, 0.3333, 0.4759], ["Si", 0.5, 0.6667, 0.4759], ["Si", 0.5, 0.1667, 0.4759], ["Si", 0.6667, 0.5, 0.4759], ["Si", 0.8333, 0.8333, 0.4759], ["Si", 0.6667, 1.0, 0.4759], ["Si", 0.8333, 0.3333, 0.4759], ["Si", 0.0, 0.6667, 0.4759], ["Si", 0.0, 0.1667, 0.4759], ["C", 0.1667, 0.6667, 0.4625], ["C", 0.3333, 0.0, 0.4625], ["C", 0.1667, 0.1667, 0.4625], ["C", 0.3333, 0.5, 0.4625], ["C", 0.5, 0.8333, 0.4625], ["C", 0.5, 0.3333, 0.4625], ["C", 0.6667, 0.6667, 0.4625], ["C", 0.8333, 0.0, 0.4625], ["C", 0.6667, 0.1667, 0.4625], ["C", 0.8333, 0.5, 0.4625], ["C", 0.0, 0.8333, 0.4625], ["C", 0.0, 0.3333, 0.4625], ["Si", 0.1667, 0.6667, 0.4224], ["Si", 0.3333, 0.0, 0.4224], ["Si", 0.1667, 0.1667, 0.4224], ["Si", 0.3333, 0.5, 0.4224], ["Si", 0.5, 0.8333, 0.4224], ["Si", 0.5, 0.3333, 0.4224], ["Si", 0.6667, 0.6667, 0.4224], ["Si", 0.8333, 0.0, 0.4224], ["Si", 0.6667, 0.1667, 0.4224], ["Si", 0.8333, 0.5, 0.4224], ["Si", 0.0, 0.8333, 0.4224], ["Si", 0.0, 0.3333, 0.4224], ["C", 1.0, 0.5, 0.4091], ["C", 0.1667, 0.8333, 0.4091], ["C", 0.0, 0.0, 0.4091], ["C", 0.1667, 0.3333, 0.4091], ["C", 0.3333, 0.6667, 0.4091], ["C", 0.3333, 0.1667, 0.4091], ["C", 0.5, 0.5, 0.4091], ["C", 0.6667, 0.8333, 0.4091], ["C", 0.5, 1.0, 0.4091], ["C", 0.6667, 0.3333, 0.4091], ["C", 0.8333, 0.6667, 0.4091], ["C", 0.8333, 0.1667, 0.4091], ["Si", 1.0, 0.5, 0.3688], ["Si", 0.1667, 0.8333, 0.3688], ["Si", 0.0, 0.0, 0.3688], ["Si", 0.1667, 0.3333, 0.3688], ["Si", 0.3333, 0.6667, 0.3688], ["Si", 0.3333, 0.1667, 0.3688], ["Si", 0.5, 0.5, 0.3688], ["Si", 0.6667, 0.8333, 0.3688], ["Si", 0.5, 1.0, 0.3688], ["Si", 0.6667, 0.3333, 0.3688], ["Si", 0.8333, 0.6667, 0.3688], ["Si", 0.8333, 0.1667, 0.3688], ["C", 0.1667, 0.6667, 0.3554], ["C", 0.3333, 0.0, 0.3554], ["C", 0.1667, 0.1667, 0.3554], ["C", 0.3333, 0.5, 0.3554], ["C", 0.5, 0.8333, 0.3554], ["C", 0.5, 0.3333, 0.3554], ["C", 0.6667, 0.6667, 0.3554], ["C", 0.8333, 0.0, 0.3554], ["C", 0.6667, 0.1667, 0.3554], ["C", 0.8333, 0.5, 0.3554], ["C", 0.0, 0.8333, 0.3554], ["C", 0.0, 0.3333, 0.3554], ["H", 0.1667, 0.6667, 0.3326], ["H", 0.3333, 0.0, 0.3326], ["H", 0.1667, 0.1667, 0.3326], ["H", 0.3333, 0.5, 0.3326], ["H", 0.5, 0.8333, 0.3326], ["H", 0.5, 0.3333, 0.3326], ["H", 0.6667, 0.6667, 0.3326], ["H", 0.8333, 0.0, 0.3326], ["H", 0.6667, 0.1667, 0.3326], ["H", 0.8333, 0.5, 0.3326], ["H", 0.0, 0.8333, 0.3326], ["H", 0.0, 0.3333, 0.3326], ["Si", 0.9997, 0.4995, 0.9991], ["Si", 0.1593, 0.8365, 0.9997], ["Si", 0.0039, 0.0072, 0.0013], ["Si", 0.1654, 0.3368, 0.0002], ["Si", 0.3354, 0.6779, 0.9961], ["Si", 0.3333, 0.1786, 0.001], ["Si", 0.5033, 0.5052, 0.9995], ["Si", 0.6685, 0.8389, 0.0016], ["Si", 0.4971, 0.0084, 0.9964], ["Si", 0.671, 0.3407, 0.9992], ["Si", 0.8343, 0.6686, 0.0018], ["Si", 0.8304, 0.1678, 0.0004], ["C", 0.1659, 0.6709, 0.0115], ["C", 0.3295, 0.0041, 0.0118], ["C", 0.1662, 0.1731, 0.0147], ["C", 0.3346, 0.5066, 0.0115], ["C", 0.5, 0.841, 0.012], ["C", 0.5045, 0.3406, 0.0137], ["C", 0.6671, 0.6702, 0.0139], ["C", 0.8357, 0.0046, 0.0139], ["C", 0.6646, 0.17, 0.0126], ["C", 0.8366, 0.503, 0.0138], ["C", 0.9985, 0.8378, 0.0143], ["C", 0.9986, 0.3347, 0.0134], ["Si", 0.1669, 0.6675, 0.0527], ["Si", 0.333, 0.0003, 0.0528], ["Si", 0.1666, 0.168, 0.0541], ["Si", 0.3338, 0.5016, 0.0526], ["Si", 0.4992, 0.8348, 0.0527], ["Si", 0.5011, 0.3348, 0.0536], ["Si", 0.6662, 0.6666, 0.0538], ["Si", 0.8339, 0.001, 0.0539], ["Si", 0.6657, 0.1668, 0.053], ["Si", 0.8339, 0.4998, 0.0536], ["Si", 0.0002, 0.8341, 0.0541], ["Si", 0.9996, 0.3336, 0.0535], ["C", 0.1667, 0.5, 0.0669], ["C", 0.3333, 0.8333, 0.0669], ["C", 0.1667, 1.0, 0.0669], ["C", 0.3333, 0.3333, 0.0669], ["C", 0.5, 0.6667, 0.0669], ["C", 0.5, 0.1667, 0.0669], ["C", 0.6667, 0.5, 0.0669], ["C", 0.8333, 0.8333, 0.0669], ["C", 0.6667, 1.0, 0.0669], ["C", 0.8333, 0.3333, 0.0669], ["C", 0.0, 0.6667, 0.0669], ["C", 0.0, 0.1667, 0.0669], ["Si", 0.1667, 0.5, 0.1071], ["Si", 0.3333, 0.8333, 0.1071], ["Si", 0.1667, 1.0, 0.1071], ["Si", 0.3333, 0.3333, 0.1071], ["Si", 0.5, 0.6667, 0.1071], ["Si", 0.5, 0.1667, 0.1071], ["Si", 0.6667, 0.5, 0.1071], ["Si", 0.8333, 0.8333, 0.1071], ["Si", 0.6667, 1.0, 0.1071], ["Si", 0.8333, 0.3333, 0.1071], ["Si", 0.0, 0.6667, 0.1071], ["Si", 0.0, 0.1667, 0.1071], ["C", 0.1667, 0.6667, 0.1206], ["C", 0.3333, 0.0, 0.1206], ["C", 0.1667, 0.1667, 0.1206], ["C", 0.3333, 0.5, 0.1206], ["C", 0.5, 0.8333, 0.1206], ["C", 0.5, 0.3333, 0.1206], ["C", 0.6667, 0.6667, 0.1206], ["C", 0.8333, 0.0, 0.1206], ["C", 0.6667, 0.1667, 0.1206], ["C", 0.8333, 0.5, 0.1206], ["C", 0.0, 0.8333, 0.1206], ["C", 0.0, 0.3333, 0.1206], ["Si", 0.1667, 0.6667, 0.1607], ["Si", 0.3333, 0.0, 0.1607], ["Si", 0.1667, 0.1667, 0.1607], ["Si", 0.3333, 0.5, 0.1607], ["Si", 0.5, 0.8333, 0.1607], ["Si", 0.5, 0.3333, 0.1607], ["Si", 0.6667, 0.6667, 0.1607], ["Si", 0.8333, 0.0, 0.1607], ["Si", 0.6667, 0.1667, 0.1607], ["Si", 0.8333, 0.5, 0.1607], ["Si", 0.0, 0.8333, 0.1607], ["Si", 0.0, 0.3333, 0.1607], ["C", 1.0, 0.5, 0.174], ["C", 0.1667, 0.8333, 0.174], ["C", 0.0, 0.0, 0.174], ["C", 0.1667, 0.3333, 0.174], ["C", 0.3333, 0.6667, 0.174], ["C", 0.3333, 0.1667, 0.174], ["C", 0.5, 0.5, 0.174], ["C", 0.6667, 0.8333, 0.174], ["C", 0.5, 1.0, 0.174], ["C", 0.6667, 0.3333, 0.174], ["C", 0.8333, 0.6667, 0.174], ["C", 0.8333, 0.1667, 0.174], ["Si", 1.0, 0.5, 0.2143], ["Si", 0.1667, 0.8333, 0.2143], ["Si", 0.0, 0.0, 0.2143], ["Si", 0.1667, 0.3333, 0.2143], ["Si", 0.3333, 0.6667, 0.2143], ["Si", 0.3333, 0.1667, 0.2143], ["Si", 0.5, 0.5, 0.2143], ["Si", 0.6667, 0.8333, 0.2143], ["Si", 0.5, 1.0, 0.2143], ["Si", 0.6667, 0.3333, 0.2143], ["Si", 0.8333, 0.6667, 0.2143], ["Si", 0.8333, 0.1667, 0.2143], ["C", 0.1667, 0.6667, 0.2277], ["C", 0.3333, 0.0, 0.2277], ["C", 0.1667, 0.1667, 0.2277], ["C", 0.3333, 0.5, 0.2277], ["C", 0.5, 0.8333, 0.2277], ["C", 0.5, 0.3333, 0.2277], ["C", 0.6667, 0.6667, 0.2277], ["C", 0.8333, 0.0, 0.2277], ["C", 0.6667, 0.1667, 0.2277], ["C", 0.8333, 0.5, 0.2277], ["C", 0.0, 0.8333, 0.2277], ["C", 0.0, 0.3333, 0.2277], ["H", 0.1667, 0.6667, 0.2505], ["H", 0.3333, 0.0, 0.2505], ["H", 0.1667, 0.1667, 0.2505], ["H", 0.3333, 0.5, 0.2505], ["H", 0.5, 0.8333, 0.2505], ["H", 0.5, 0.3333, 0.2505], ["H", 0.6667, 0.6667, 0.2505], ["H", 0.8333, 0.0, 0.2505], ["H", 0.6667, 0.1667, 0.2505], ["H", 0.8333, 0.5, 0.2505], ["H", 0.0, 0.8333, 0.2505], ["H", 0.0, 0.3333, 0.2505], ["O", 0.9667, 0.4516, 0.6743], ["N", 0.4912, 0.0214, 0.9595], ["Dy", 0.5915, 0.8228, 0.7749], ["Dy", 0.346, 0.7177, 0.7159], ["O", 0.3554, 0.6917, 0.7622], ["Dy", 0.2475, 0.7686, 0.7926], ["O", 0.1583, 0.3376, 0.9651], ["Dy", 0.9615, 0.8235, 0.7626], ["O", 0.4767, 0.151, 0.7573], ["O", 0.6712, 0.4422, 0.7943], ["O", 0.5447, 0.119, 0.8469], ["Dy", 0.939, 0.199, 0.7643], ["O", 0.5595, 0.4973, 0.8406], ["O", 0.8334, 0.1755, 0.6204], ["O", 0.0857, 0.9401, 0.6781], ["O", 0.9936, 0.483, 0.9642], ["O", 0.844, 0.966, 0.7682], ["O", 0.3703, 0.2846, 0.6759], ["O", 0.181, 0.4441, 0.9046], ["Dy", 0.4908, 0.877, 0.8485], ["O", 0.4267, 0.4619, 0.7303], ["O", 0.7278, 0.0053, 0.8545], ["O", 0.8936, 0.7801, 0.8563], ["O", 0.009, 0.646, 0.7704], ["O", 0.4474, 0.9679, 0.8922], ["Dy", 0.8606, 0.8263, 0.6489], ["O", 0.7803, 0.2347, 0.7865], ["Dy", 0.6198, 0.1497, 0.7213], ["Dy", 0.1272, 0.8761, 0.847], ["Dy", 0.9074, 0.459, 0.7997], ["O", 0.0254, 0.0158, 0.9664], ["O", 0.8716, 0.4304, 0.8473], ["O", 0.8534, 0.6667, 0.6174], ["Dy", 0.6372, 0.4973, 0.7449], ["O", 0.0098, 0.5106, 0.6177], ["O", 0.3956, 0.6448, 0.6745], ["O", 0.1071, 0.7011, 0.9038], ["Dy", 0.4715, 0.1508, 0.6511], ["Dy", 0.5669, 0.1501, 0.7993], ["O", 0.897, 0.4009, 0.9038], ["O", 0.8496, 0.1628, 0.7203], ["O", 0.5379, 0.5971, 0.7886], ["Dy", 0.6574, 0.9837, 0.9377], ["O", 0.5, 0.5041, 0.6195], ["Dy", 0.9165, 0.5781, 0.9324], ["Dy", 0.3279, 0.5069, 0.9405], ["O", 0.0957, 0.2848, 0.6717], ["N", 0.2176, 0.7278, 0.8397], ["Dy", 0.8226, 0.4834, 0.6454], ["Si", 0.4453, 0.1056, 0.8752], ["Dy", 0.7607, 0.2166, 0.8737], ["Dy", 0.9833, 0.3027, 0.934], ["Dy", 0.831, 0.9236, 0.8828], ["Si", 0.0825, 0.9436, 0.9428], ["Dy", 0.2734, 0.1248, 0.7695], ["Dy", 0.1686, 0.159, 0.6435], ["Dy", 0.7491, 0.5457, 0.8644], ["O", 0.2329, 0.0214, 0.9254], ["Dy", 0.98, 0.5143, 0.7188], ["N", 0.9906, 0.9913, 0.6196], ["Dy", 0.8567, 0.1865, 0.6664], ["O", 0.1744, 0.344, 0.6176], ["O", 0.6816, 0.8451, 0.9669], ["O", 0.2904, 0.0744, 0.8652], ["O", 0.7433, 0.9344, 0.6717], ["O", 0.8381, 0.1155, 0.9066], ["O", 0.333, 0.2079, 0.9676], ["N", 0.4934, 0.915, 0.8027], ["N", 0.3354, 0.6913, 0.9596], ["O", 0.8387, 0.6663, 0.9674], ["O", 0.3336, 0.6749, 0.6185], ["Dy", 0.5082, 0.5093, 0.6642], ["O", 0.1685, 0.9364, 0.7991], ["O", 0.6344, 0.8047, 0.9065], ["O", 0.7277, 0.5562, 0.9083], ["O", 0.5714, 0.9005, 0.7296], ["O", 0.6724, 0.8159, 0.618], ["O", 0.6773, 0.3517, 0.9645], ["O", 0.1547, 0.9659, 0.7332], ["O", 0.148, 0.7438, 0.7068], ["O", 0.3858, 0.3252, 0.7966], ["O", 0.362, 0.9945, 0.6929], ["Si", 0.5393, 0.4661, 0.8073], ["O", 0.562, 0.2484, 0.8927], ["Dy", 0.2929, 0.4653, 0.7699], ["Dy", 0.2243, 0.3124, 0.7092], ["N", 0.7767, 0.7228, 0.7355], ["O", 0.5144, 0.5183, 0.9639], ["O", 0.7319, 0.5938, 0.6699], ["O", 0.1571, 0.2304, 0.7531], ["Dy", 0.4874, 0.2141, 0.9399], ["Dy", 0.2959, 0.8435, 0.9315], ["Dy", 0.1649, 0.4977, 0.6474], ["O", 0.8251, 0.1557, 0.9655], ["O", 0.9423, 0.8599, 0.9216], ["O", 0.752, 0.3872, 0.7301], ["N", 0.332, 0.1485, 0.6187], ["Dy", 0.6972, 0.6919, 0.9382], ["O", 0.6524, 0.3236, 0.6193], ["Si", 0.1868, 0.9152, 0.7013], ["O", 0.171, 0.4845, 0.7241], ["Dy", 0.0976, 0.5451, 0.8751], ["Dy", 0.7745, 0.9159, 0.7174], ["Dy", 0.528, 0.8384, 0.6442], ["O", 0.4962, 0.9936, 0.6199], ["O", 0.667, 0.2046, 0.6764], ["O", 0.0818, 0.4174, 0.7876], ["O", 0.1269, 0.8328, 0.9635]]}, "structure_after_r2scan": {"lattice_angstrom": [[9.228, 5.328, 0.0], [-9.228, 5.328, 0.0], [0.0, 0.0, 46.999]], "sites_fractional": [["Si", 0.9998, 0.4986, 0.5828], ["Si", 0.1668, 0.8341, 0.5757], ["Si", 0.9977, 0.0001, 0.5847], ["Si", 0.1686, 0.3348, 0.5824], ["Si", 0.3355, 0.6672, 0.584], ["Si", 0.3331, 0.1637, 0.5838], ["Si", 0.4997, 0.4981, 0.5839], ["Si", 0.6685, 0.8298, 0.5834], ["Si", 0.4998, 0.9969, 0.5846], ["Si", 0.6594, 0.3266, 0.5845], ["Si", 0.8347, 0.6627, 0.5823], ["Si", 0.8328, 0.1662, 0.5856], ["C", 0.1674, 0.666, 0.5699], ["C", 0.3357, 0.9982, 0.5693], ["C", 0.1662, 0.1659, 0.57], ["C", 0.3348, 0.5019, 0.5698], ["C", 0.5012, 0.8322, 0.5706], ["C", 0.4988, 0.3319, 0.5699], ["C", 0.6683, 0.6644, 0.5699], ["C", 0.8318, 0.9997, 0.5705], ["C", 0.6648, 0.1639, 0.5711], ["C", 0.8308, 0.4942, 0.5702], ["C", 0.9992, 0.833, 0.5694], ["C", 0.9995, 0.3323, 0.5702], ["Si", 0.167, 0.666, 0.5289], ["Si", 0.3346, 0.0004, 0.5289], ["Si", 0.1664, 0.1669, 0.53], ["Si", 0.3342, 0.5005, 0.5298], ["Si", 0.5007, 0.8333, 0.5301], ["Si", 0.4998, 0.3334, 0.53], ["Si", 0.6666, 0.6658, 0.5298], ["Si", 0.8331, 0.0007, 0.5303], ["Si", 0.6664, 0.1658, 0.5304], ["Si", 0.8317, 0.4977, 0.5298], ["Si", 0.9994, 0.8338, 0.5288], ["Si", 0.999, 0.3322, 0.53], ["C", 0.1667, 0.5, 0.5162], ["C", 0.3333, 0.8333, 0.5162], ["C", 0.1667, 1.0, 0.5162], ["C", 0.3333, 0.3333, 0.5162], ["C", 0.5, 0.6667, 0.5162], ["C", 0.5, 0.1667, 0.5162], ["C", 0.6667, 0.5, 0.5162], ["C", 0.8333, 0.8333, 0.5162], ["C", 0.6667, 1.0, 0.5162], ["C", 0.8333, 0.3333, 0.5162], ["C", 0.0, 0.6667, 0.5162], ["C", 0.0, 0.1667, 0.5162], ["Si", 0.1667, 0.5, 0.4759], ["Si", 0.3333, 0.8333, 0.4759], ["Si", 0.1667, 1.0, 0.4759], ["Si", 0.3333, 0.3333, 0.4759], ["Si", 0.5, 0.6667, 0.4759], ["Si", 0.5, 0.1667, 0.4759], ["Si", 0.6667, 0.5, 0.4759], ["Si", 0.8333, 0.8333, 0.4759], ["Si", 0.6667, 1.0, 0.4759], ["Si", 0.8333, 0.3333, 0.4759], ["Si", 0.0, 0.6667, 0.4759], ["Si", 0.0, 0.1667, 0.4759], ["C", 0.1667, 0.6667, 0.4625], ["C", 0.3333, 0.0, 0.4625], ["C", 0.1667, 0.1667, 0.4625], ["C", 0.3333, 0.5, 0.4625], ["C", 0.5, 0.8333, 0.4625], ["C", 0.5, 0.3333, 0.4625], ["C", 0.6667, 0.6667, 0.4625], ["C", 0.8333, 0.0, 0.4625], ["C", 0.6667, 0.1667, 0.4625], ["C", 0.8333, 0.5, 0.4625], ["C", 0.0, 0.8333, 0.4625], ["C", 0.0, 0.3333, 0.4625], ["Si", 0.1667, 0.6667, 0.4224], ["Si", 0.3333, 0.0, 0.4224], ["Si", 0.1667, 0.1667, 0.4224], ["Si", 0.3333, 0.5, 0.4224], ["Si", 0.5, 0.8333, 0.4224], ["Si", 0.5, 0.3333, 0.4224], ["Si", 0.6667, 0.6667, 0.4224], ["Si", 0.8333, 0.0, 0.4224], ["Si", 0.6667, 0.1667, 0.4224], ["Si", 0.8333, 0.5, 0.4224], ["Si", 0.0, 0.8333, 0.4224], ["Si", 0.0, 0.3333, 0.4224], ["C", 1.0, 0.5, 0.4091], ["C", 0.1667, 0.8333, 0.4091], ["C", 0.0, 0.0, 0.4091], ["C", 0.1667, 0.3333, 0.4091], ["C", 0.3333, 0.6667, 0.4091], ["C", 0.3333, 0.1667, 0.4091], ["C", 0.5, 0.5, 0.4091], ["C", 0.6667, 0.8333, 0.4091], ["C", 0.5, 1.0, 0.4091], ["C", 0.6667, 0.3333, 0.4091], ["C", 0.8333, 0.6667, 0.4091], ["C", 0.8333, 0.1667, 0.4091], ["Si", 1.0, 0.5, 0.3688], ["Si", 0.1667, 0.8333, 0.3688], ["Si", 0.0, 0.0, 0.3688], ["Si", 0.1667, 0.3333, 0.3688], ["Si", 0.3333, 0.6667, 0.3688], ["Si", 0.3333, 0.1667, 0.3688], ["Si", 0.5, 0.5, 0.3688], ["Si", 0.6667, 0.8333, 0.3688], ["Si", 0.5, 1.0, 0.3688], ["Si", 0.6667, 0.3333, 0.3688], ["Si", 0.8333, 0.6667, 0.3688], ["Si", 0.8333, 0.1667, 0.3688], ["C", 0.1667, 0.6667, 0.3554], ["C", 0.3333, 0.0, 0.3554], ["C", 0.1667, 0.1667, 0.3554], ["C", 0.3333, 0.5, 0.3554], ["C", 0.5, 0.8333, 0.3554], ["C", 0.5, 0.3333, 0.3554], ["C", 0.6667, 0.6667, 0.3554], ["C", 0.8333, 0.0, 0.3554], ["C", 0.6667, 0.1667, 0.3554], ["C", 0.8333, 0.5, 0.3554], ["C", 0.0, 0.8333, 0.3554], ["C", 0.0, 0.3333, 0.3554], ["H", 0.1667, 0.6667, 0.3326], ["H", 0.3333, 0.0, 0.3326], ["H", 0.1667, 0.1667, 0.3326], ["H", 0.3333, 0.5, 0.3326], ["H", 0.5, 0.8333, 0.3326], ["H", 0.5, 0.3333, 0.3326], ["H", 0.6667, 0.6667, 0.3326], ["H", 0.8333, 0.0, 0.3326], ["H", 0.6667, 0.1667, 0.3326], ["H", 0.8333, 0.5, 0.3326], ["H", 0.0, 0.8333, 0.3326], ["H", 0.0, 0.3333, 0.3326], ["Si", 0.9983, 0.4966, 0.9991], ["Si", 0.1601, 0.8326, 0.0001], ["Si", 0.0041, 0.0033, 0.0009], ["Si", 0.1639, 0.3325, 0.0006], ["Si", 0.335, 0.6735, 0.9965], ["Si", 0.3336, 0.1745, 0.0004], ["Si", 0.5028, 0.5009, 0.0], ["Si", 0.6687, 0.8353, 0.0014], ["Si", 0.4981, 0.005, 0.9964], ["Si", 0.6698, 0.3369, 0.9995], ["Si", 0.8345, 0.6651, 0.0017], ["Si", 0.8298, 0.1643, 0.0004], ["C", 0.1656, 0.6674, 0.0115], ["C", 0.33, 0.0009, 0.0116], ["C", 0.1664, 0.1694, 0.0143], ["C", 0.3338, 0.5029, 0.0116], ["C", 0.5004, 0.8378, 0.0118], ["C", 0.5031, 0.3365, 0.0138], ["C", 0.6673, 0.6673, 0.0137], ["C", 0.836, 0.0014, 0.0136], ["C", 0.6646, 0.1671, 0.0126], ["C", 0.8356, 0.4999, 0.0138], ["C", 0.9988, 0.8347, 0.0141], ["C", 0.9977, 0.3319, 0.0133], ["Si", 0.1666, 0.6668, 0.0528], ["Si", 0.333, 0.9999, 0.0528], ["Si", 0.1666, 0.1672, 0.054], ["Si", 0.3336, 0.5009, 0.0528], ["Si", 0.4994, 0.8343, 0.0527], ["Si", 0.5008, 0.3341, 0.0536], ["Si", 0.6664, 0.6662, 0.0538], ["Si", 0.8341, 0.0005, 0.0537], ["Si", 0.6656, 0.1662, 0.053], ["Si", 0.8337, 0.4993, 0.0537], ["Si", 0.0, 0.8337, 0.054], ["Si", 0.9991, 0.333, 0.0535], ["C", 0.1667, 0.5, 0.0669], ["C", 0.3333, 0.8333, 0.0669], ["C", 0.1667, 1.0, 0.0669], ["C", 0.3333, 0.3333, 0.0669], ["C", 0.5, 0.6667, 0.0669], ["C", 0.5, 0.1667, 0.0669], ["C", 0.6667, 0.5, 0.0669], ["C", 0.8333, 0.8333, 0.0669], ["C", 0.6667, 1.0, 0.0669], ["C", 0.8333, 0.3333, 0.0669], ["C", 0.0, 0.6667, 0.0669], ["C", 0.0, 0.1667, 0.0669], ["Si", 0.1667, 0.5, 0.1071], ["Si", 0.3333, 0.8333, 0.1071], ["Si", 0.1667, 1.0, 0.1071], ["Si", 0.3333, 0.3333, 0.1071], ["Si", 0.5, 0.6667, 0.1071], ["Si", 0.5, 0.1667, 0.1071], ["Si", 0.6667, 0.5, 0.1071], ["Si", 0.8333, 0.8333, 0.1071], ["Si", 0.6667, 1.0, 0.1071], ["Si", 0.8333, 0.3333, 0.1071], ["Si", 0.0, 0.6667, 0.1071], ["Si", 0.0, 0.1667, 0.1071], ["C", 0.1667, 0.6667, 0.1206], ["C", 0.3333, 0.0, 0.1206], ["C", 0.1667, 0.1667, 0.1206], ["C", 0.3333, 0.5, 0.1206], ["C", 0.5, 0.8333, 0.1206], ["C", 0.5, 0.3333, 0.1206], ["C", 0.6667, 0.6667, 0.1206], ["C", 0.8333, 0.0, 0.1206], ["C", 0.6667, 0.1667, 0.1206], ["C", 0.8333, 0.5, 0.1206], ["C", 0.0, 0.8333, 0.1206], ["C", 0.0, 0.3333, 0.1206], ["Si", 0.1667, 0.6667, 0.1607], ["Si", 0.3333, 0.0, 0.1607], ["Si", 0.1667, 0.1667, 0.1607], ["Si", 0.3333, 0.5, 0.1607], ["Si", 0.5, 0.8333, 0.1607], ["Si", 0.5, 0.3333, 0.1607], ["Si", 0.6667, 0.6667, 0.1607], ["Si", 0.8333, 0.0, 0.1607], ["Si", 0.6667, 0.1667, 0.1607], ["Si", 0.8333, 0.5, 0.1607], ["Si", 0.0, 0.8333, 0.1607], ["Si", 0.0, 0.3333, 0.1607], ["C", 1.0, 0.5, 0.174], ["C", 0.1667, 0.8333, 0.174], ["C", 0.0, 0.0, 0.174], ["C", 0.1667, 0.3333, 0.174], ["C", 0.3333, 0.6667, 0.174], ["C", 0.3333, 0.1667, 0.174], ["C", 0.5, 0.5, 0.174], ["C", 0.6667, 0.8333, 0.174], ["C", 0.5, 1.0, 0.174], ["C", 0.6667, 0.3333, 0.174], ["C", 0.8333, 0.6667, 0.174], ["C", 0.8333, 0.1667, 0.174], ["Si", 1.0, 0.5, 0.2143], ["Si", 0.1667, 0.8333, 0.2143], ["Si", 0.0, 0.0, 0.2143], ["Si", 0.1667, 0.3333, 0.2143], ["Si", 0.3333, 0.6667, 0.2143], ["Si", 0.3333, 0.1667, 0.2143], ["Si", 0.5, 0.5, 0.2143], ["Si", 0.6667, 0.8333, 0.2143], ["Si", 0.5, 1.0, 0.2143], ["Si", 0.6667, 0.3333, 0.2143], ["Si", 0.8333, 0.6667, 0.2143], ["Si", 0.8333, 0.1667, 0.2143], ["C", 0.1667, 0.6667, 0.2277], ["C", 0.3333, 0.0, 0.2277], ["C", 0.1667, 0.1667, 0.2277], ["C", 0.3333, 0.5, 0.2277], ["C", 0.5, 0.8333, 0.2277], ["C", 0.5, 0.3333, 0.2277], ["C", 0.6667, 0.6667, 0.2277], ["C", 0.8333, 0.0, 0.2277], ["C", 0.6667, 0.1667, 0.2277], ["C", 0.8333, 0.5, 0.2277], ["C", 0.0, 0.8333, 0.2277], ["C", 0.0, 0.3333, 0.2277], ["H", 0.1667, 0.6667, 0.2505], ["H", 0.3333, 0.0, 0.2505], ["H", 0.1667, 0.1667, 0.2505], ["H", 0.3333, 0.5, 0.2505], ["H", 0.5, 0.8333, 0.2505], ["H", 0.5, 0.3333, 0.2505], ["H", 0.6667, 0.6667, 0.2505], ["H", 0.8333, 0.0, 0.2505], ["H", 0.6667, 0.1667, 0.2505], ["H", 0.8333, 0.5, 0.2505], ["H", 0.0, 0.8333, 0.2505], ["H", 0.0, 0.3333, 0.2505], ["O", 0.9473, 0.422, 0.6738], ["N", 0.493, 0.0154, 0.9591], ["Dy", 0.594, 0.7847, 0.7756], ["Dy", 0.3472, 0.6667, 0.7192], ["O", 0.3524, 0.6531, 0.7667], ["Dy", 0.254, 0.7464, 0.7963], ["O", 0.1552, 0.3309, 0.9654], ["Dy", 0.966, 0.7816, 0.7653], ["O", 0.4752, 0.0931, 0.7562], ["O", 0.6794, 0.4003, 0.792], ["O", 0.5574, 0.0967, 0.8463], ["Dy", 0.9476, 0.1513, 0.7642], ["O", 0.5726, 0.4564, 0.8391], ["O", 0.8341, 0.1744, 0.6202], ["O", 0.0287, 0.8799, 0.6823], ["O", 0.9911, 0.48, 0.9639], ["O", 0.8494, 0.9192, 0.7686], ["O", 0.3712, 0.2785, 0.6762], ["O", 0.183, 0.4304, 0.9054], ["Dy", 0.504, 0.8571, 0.8501], ["O", 0.4235, 0.4764, 0.7285], ["O", 0.7453, 0.991, 0.8544], ["O", 0.8979, 0.747, 0.86], ["O", 0.0207, 0.6073, 0.7731], ["O", 0.4564, 0.9557, 0.8929], ["Dy", 0.8526, 0.8151, 0.6478], ["O", 0.7763, 0.1921, 0.7788], ["Dy", 0.6455, 0.1166, 0.7244], ["Dy", 0.1366, 0.8367, 0.8615], ["Dy", 0.9098, 0.4118, 0.7977], ["O", 0.0259, 0.0078, 0.9657], ["O", 0.885, 0.4024, 0.8458], ["O", 0.851, 0.6619, 0.6167], ["Dy", 0.6295, 0.466, 0.7418], ["O", 0.012, 0.5118, 0.6177], ["O", 0.3838, 0.6242, 0.674], ["O", 0.1135, 0.6974, 0.9002], ["Dy", 0.4653, 0.1374, 0.6528], ["Dy", 0.5716, 0.1143, 0.7976], ["O", 0.8999, 0.398, 0.903], ["O", 0.8614, 0.1173, 0.7208], ["O", 0.5492, 0.5591, 0.7876], ["Dy", 0.6617, 0.977, 0.9373], ["O", 0.4987, 0.5002, 0.6183], ["Dy", 0.9241, 0.5815, 0.9316], ["Dy", 0.3265, 0.4948, 0.9416], ["O", 0.0952, 0.2758, 0.6715], ["N", 0.2386, 0.7111, 0.8439], ["Dy", 0.8239, 0.4818, 0.6441], ["Si", 0.4598, 0.0926, 0.8742], ["Dy", 0.7723, 0.1981, 0.8727], ["Dy", 0.9819, 0.2987, 0.9348], ["Dy", 0.8389, 0.9049, 0.8834], ["Si", 0.0847, 0.934, 0.943], ["Dy", 0.277, 0.0835, 0.7666], ["Dy", 0.1726, 0.1632, 0.6411], ["Dy", 0.7524, 0.5099, 0.8662], ["O", 0.2301, 0.0082, 0.924], ["Dy", 0.9729, 0.4955, 0.7178], ["N", 0.9895, 0.99, 0.6202], ["Dy", 0.8528, 0.1591, 0.6653], ["O", 0.1746, 0.3437, 0.6174], ["O", 0.6819, 0.8386, 0.9666], ["O", 0.3044, 0.0606, 0.8647], ["O", 0.7371, 0.9071, 0.6728], ["O", 0.8491, 0.1061, 0.9069], ["O", 0.3364, 0.1991, 0.9666], ["N", 0.5048, 0.884, 0.8044], ["N", 0.334, 0.6824, 0.9598], ["O", 0.8408, 0.6604, 0.9672], ["O", 0.3312, 0.672, 0.619], ["Dy", 0.501, 0.5007, 0.6622], ["O", 0.1798, 0.9067, 0.796], ["O", 0.6404, 0.7951, 0.9058], ["O", 0.7224, 0.5378, 0.9097], ["O", 0.5803, 0.8503, 0.7312], ["O", 0.6641, 0.8159, 0.6185], ["O", 0.6737, 0.3441, 0.9648], ["O", 0.1397, 0.9218, 0.7335], ["O", 0.1523, 0.7156, 0.7057], ["O", 0.397, 0.2882, 0.7942], ["O", 0.3172, 0.9765, 0.6857], ["Si", 0.5513, 0.4263, 0.8055], ["O", 0.5796, 0.237, 0.891], ["Dy", 0.2941, 0.4275, 0.7726], ["Dy", 0.2227, 0.2997, 0.7086], ["N", 0.794, 0.6759, 0.735], ["O", 0.5136, 0.5101, 0.9644], ["O", 0.7223, 0.5798, 0.6696], ["O", 0.1724, 0.206, 0.7516], ["Dy", 0.494, 0.2103, 0.939], ["Dy", 0.303, 0.8369, 0.9324], ["Dy", 0.1594, 0.4905, 0.6476], ["O", 0.8227, 0.1497, 0.9654], ["O", 0.9456, 0.8396, 0.9219], ["O", 0.7431, 0.3517, 0.7278], ["N", 0.3374, 0.147, 0.6187], ["Dy", 0.693, 0.6777, 0.9389], ["O", 0.6527, 0.3196, 0.6199], ["Si", 0.1598, 0.8752, 0.7002], ["O", 0.1509, 0.4505, 0.7262], ["Dy", 0.1032, 0.5204, 0.8742], ["Dy", 0.789, 0.8719, 0.7164], ["Dy", 0.5216, 0.8371, 0.6466], ["O", 0.4932, 0.9877, 0.6199], ["O", 0.6387, 0.1195, 0.6782], ["O", 0.0796, 0.3563, 0.7914], ["O", 0.13, 0.8253, 0.9633]]}, "definitions": "The barrier for holes is the channel's valence edge less the insulator's, and that for electrons is the insulator's conduction edge less the channel's. By our own rule, the glass's valence edge passes over one filled level for every 20 anions, which in oxides usually puts it 0.2 to 0.7 eV under the highest, and with nitrogen can put it further. Its conduction edge passes over up to as many empty levels that are spread over fewer than ten atoms.", "run_times": ["r²SCAN and HSE06 on the channel's crystal in our DFT code (8 atoms): 8 s on 16 vCPUs (Intel Xeon).", "melt, quench and vibrations of the glass with PET-MAD, 6 runs (99 atoms): 1,351 to 1,722 s each on 4 vCPUs (AMD EPYC).", "r²SCAN relaxation of the glass in our DFT code, 6 runs (99 atoms): 320 to 994 s each on 16 vCPUs (Intel Xeon).", "levels of the glass in our DFT code, once with HSE06 and twice with dielectric-dependent PBE0, 6 runs (99 atoms): 494 to 2,097 s each on 16 vCPUs (Intel Xeon).", "melt and quench of the insulator on the channel with PET-MAD, 10 runs (276 atoms): 872 to 1,793 s each on 16 vCPUs (AMD EPYC, Intel Xeon).", "r²SCAN relaxation of the stack in our DFT code, 10 runs (372 atoms): 273 to 887 s each on 16 vCPUs (AMD EPYC, Intel Xeon)."]}